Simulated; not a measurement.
{"formula": "Ni9Ge2Si", "space_group": "P4/mmm", "property": "magnetic ground state among collinear orders", "method": {"name": "r²SCAN", "program": "dft", "known_error": "On metals of V to Ni other than oxides and halides in our tests, it told rightly whether a magnet has a net moment or is an antiferromagnet in 82 of 96, made strong magnets' net moments 14% too large on average, and gave moments to 13 of 22 that have no magnetic order. Its competing phases and elements may have used any of our builds. Put on one zero, their energies agreed within 0.13 meV per atom in nine of ten, but about one magnetic run in fifty ended in another state."}, "notes": ["The moments are spins alone, and a site's is that within a sphere whose radius is about 0.4 of its atom's shortest bond.", "A label such as Ni1 counts that element's sites, in the structure's order."], "caution": "Some of these results are doubtful; see the notes after them.", "values": {"magnetic_order": "ferromagnetic", "kind_of_order_is_decided_in_this_method": false, "net_moment_μB_per_formula_unit": 0.31, "magnetisation_T": 0.028, "site_moments_μB": {"Ni1": 0.07, "Ni3": 0.03, "Ni4": 0.05}, "spin_polarisation_at_fermi_level_percent": -36, "list_of_orders": [{"order": "parallel spins", "energy_meV_per_magnetic_atom": 0}, {"order": "no moments", "energy_meV_per_magnetic_atom": 0.2}]}, "structure": {"cell": {"a": 3.51, "c": 10.531}, "sites": [["Ni", "1a", 0, 0, 0], ["Ni", "2e", 0, 0.5, 0.5], ["Ni", "2g", 0, 0, 0.331], ["Ni", "4i", 0, 0.5, 0.161], ["Ge", "2h", 0.5, 0.5, 0.3312], ["Si", "1c", 0.5, 0.5, 0]], "relaxed_in": "r²SCAN", "starting_structure": "a calculated one from the Alexandria database"}, "ground_state": {"method": "r²SCAN", "program": "dft", "energy_above_hull_meV_per_atom": 0}, "notes_on_the_results": {"notes": ["By their coarse meshes of k-points, the list's energies can be several meV off.", "The polarisation is averaged over about 0.1 eV, and is negative since it favours the minority spin.", "The magnetic order is undecided, since no order with opposed spins was tried. The values are for parallel spins. DFT often gives a metal weak moments that the real one lacks, so this one's may not be real.", "This is the lowest state found from two collinear starts. The list's distances and energies, per magnetic atom, are from rougher runs with fewer k-points, on the structure relaxed from parallel spins. With the full k-points, and relaxed only where that promised a gain, the best other state lies 0.3 meV per magnetic atom higher. The atoms that count as magnetic here are 5/9 of the Ni."]}}